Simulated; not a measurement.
{"material": "amorphous Ta₄₄Si₃₇Hf₁₉ oxide", "nominal_atomic_percent": {"Hf": 5.9, "O": 68.94, "Si": 11.49, "Ta": 13.66}, "how_its_cells_were_made": "The learned potential PET-MAD-S 1.6 cooled 6 melts of about 102 atoms (starting temperature 4400 to 4500 K) at 97 to 99 K/ps, with its pressure corrected to DFT's, to 45% of their starting temperature, and then to 300 K in a few ps. VASP, in r²SCAN+rVV10 without spin, then relaxed each glass's atoms and volume at 0 K. Springs kept the hot anions from pairing. So fast a quench leaves more disorder than a real glass has, and the composition may really crystallise or unmix.", "cell": "Number 2 of 6. One cell's values scatter about the glass's.", "atoms_in_the_cell": {"Hf": 6, "O": 69, "Si": 11, "Ta": 14}, "structure": {"method": "A learned potential's quench, last relaxed in r²SCAN+rVV10 by our DFT code.", "cubic_cell_side_angstrom": 11.102, "positions_angstrom": {"Hf": [[6.65, 5.64, 6.75], [9.97, 6.38, 7.17], [4.44, 10.91, 1.0], [2.52, 3.02, 8.09], [7.67, 6.95, 3.84], [1.12, 10.94, 8.61]], "O": [[8.73, 5.69, 0.1], [0.98, 3.33, 1.62], [6.52, 1.92, 8.44], [4.65, 2.46, 3.77], [0.56, 1.91, 8.68], [7.27, 9.11, 7.27], [4.18, 2.99, 9.34], [1.84, 4.58, 9.01], [9.03, 2.95, 4.39], [4.0, 2.21, 6.41], [1.09, 6.88, 3.34], [11.01, 1.18, 2.51], [8.31, 6.38, 5.81], [10.87, 10.28, 4.55], [10.94, 9.66, 2.16], [10.68, 1.79, 11.09], [5.47, 0.3, 2.6], [10.57, 7.76, 5.64], [1.81, 8.38, 0.97], [5.65, 7.27, 10.84], [9.46, 7.58, 3.19], [5.29, 0.03, 7.24], [5.0, 9.2, 5.55], [9.41, 3.25, 1.82], [8.75, 10.7, 6.29], [9.57, 8.07, 8.33], [2.53, 0.02, 1.63], [3.84, 7.48, 3.97], [7.89, 5.05, 3.23], [9.78, 0.32, 9.05], [2.65, 4.17, 3.76], [10.07, 4.35, 6.7], [10.91, 10.19, 7.22], [6.35, 9.72, 0.65], [0.87, 6.36, 7.18], [5.69, 6.42, 8.28], [8.07, 5.48, 8.18], [9.68, 8.16, 0.35], [0.78, 7.59, 9.85], [9.19, 2.95, 9.31], [3.54, 7.21, 6.6], [4.67, 0.34, 10.15], [3.4, 4.59, 7.03], [2.15, 1.11, 4.17], [0.27, 5.74, 1.06], [0.1, 4.47, 3.99], [3.39, 6.88, 9.43], [6.4, 3.72, 6.31], [10.64, 1.41, 5.9], [1.51, 3.05, 6.01], [4.3, 8.78, 1.51], [1.83, 9.22, 3.57], [8.9, 10.62, 0.84], [6.7, 0.89, 5.35], [2.49, 9.85, 9.93], [7.03, 2.6, 2.65], [2.49, 9.94, 7.45], [4.91, 2.1, 1.03], [7.06, 1.03, 10.96], [10.27, 5.51, 9.22], [2.77, 0.98, 8.53], [0.2, 10.0, 10.68], [7.82, 9.86, 9.67], [4.95, 8.9, 8.93], [6.72, 3.86, 10.36], [5.85, 6.72, 5.23], [7.47, 9.02, 4.43], [6.56, 7.48, 2.24], [2.87, 5.96, 1.86]], "Si": [[8.32, 3.51, 3.04], [1.44, 8.84, 10.61], [5.81, 8.19, 1.06], [4.5, 7.66, 5.42], [10.32, 10.97, 5.9], [10.27, 1.79, 9.53], [4.94, 7.34, 9.37], [10.75, 2.41, 1.48], [10.16, 9.64, 0.76], [7.55, 10.64, 11.05], [5.58, 1.93, 2.56]], "Ta": [[3.01, 2.66, 4.78], [1.32, 4.95, 2.57], [8.89, 9.75, 8.12], [4.02, 10.46, 8.43], [2.54, 6.02, 7.89], [5.65, 2.27, 10.19], [10.96, 8.29, 3.97], [1.25, 10.99, 2.97], [5.88, 1.95, 6.67], [10.48, 6.55, 10.79], [2.78, 7.71, 2.48], [10.65, 3.28, 5.39], [6.71, 10.03, 5.71], [8.37, 4.58, 9.76]]}}, "density": {"method": "The volume that VASP's r²SCAN+rVV10 gave after the learned potential's quench.", "known_error": "It was 4% from the measured density (root mean square) in 45 oxide glasses and dense films.", "g_per_cm3": 6.09}, "thermal_conductivity": {"method": "Calculated by the harmonic theory of Allen and Feldman, in r²SCAN+rVV10 without spin, by our plane-wave PAW DFT code. That relaxed the cell's atoms again at its volume, to 0.003 eV/Å, and found its force constants by perturbation theory, at 500 eV and Γ. They were interpolated to 4×4×4 wavevectors, with the long-ranged forces of the Born charges. A mode's diffusivity sums its couplings to the others by the heat flux, and we gave that sum's delta function a Gaussian's standard deviation of 1.2 meV, which is four spacings of the lower half of the modes. The modes have Bose–Einstein statistics, and the structure is frozen at every temperature. Anharmonicity, the long free paths of sound waves, any electrons' heat and a film's interfaces are left out.", "known_error": "It usually reads low, and it failed its check on films. For about 55 bulk oxide glasses at room temperature, it gave a median 0.8 of the measured value, and 0.65 to 1.1 for eight in ten. About a quarter of those were measured as diffusivities, which we multiplied by our own heat capacities. For 19 oxide and nitride films the median was 0.8 too, but that range was 0.5 to 1.6, and it predicted the changes between one laboratory's films no better than assuming none. In–Zn and In–Ga–Zn oxides read 0.45 to 0.75, and no oxide of Hf or Zr could be checked. Other temperatures are nearly unchecked, and the cold values can be much lower still, as Si₃N₄'s was at 100 K.", "at_300_k_w_per_m_k": 0.653, "along_x_y_and_z_at_300_k_w_per_m_k": [0.688, 0.669, 0.601], "by_temperature_w_per_m_k": {"100 K": 0.351, "150 K": 0.467, "200 K": 0.548, "250 K": 0.607, "300 K": 0.653, "400 K": 0.715, "500 K": 0.755, "600 K": 0.78}}, "dielectric_response": {"method": "Perturbation theory in r²SCAN+rVV10 by our DFT code, on a shifted 2×2×2 mesh, with the ions' part from the harmonic modes at Γ. One soft mode can dominate that part in a cell.", "known_error": "These weren't themselves checked against measurements. In 356 oxide cells both constants were a median 2% above those of a method in VASP, whose static constant erred by about 25% against measured oxides. That one was 1.6 to 1.8 times too high for five of nine films with much La or Zr, and only 0.4 to 0.6 of the four highest measured constants, those of Nb₂O₅, SrTa₂O₆, LaLuO₃ and a bismuth borate.", "electronic_dielectric_constant": 3.48, "static_dielectric_constant": 11.1, "mean_born_charges_e": {"Hf": 4.98, "O": -2.17, "Si": 3.78, "Ta": 5.6}}, "run_times": ["r²SCAN+rVV10 relaxation, perturbation theory with a field and Allen–Feldman sums in our DFT code (100 atoms): 571 s on 16 vCPUs (AMD EPYC)."]}